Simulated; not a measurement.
{"formula": "Tm2AlSi2", "space_group": "Immm", "property": "Bader charges", "method": {"name": "r²SCAN, with Bader's analysis of the density", "program": "our DFT code", "known_error": "In our tests on ten compounds of lanthanides with 4f in the core, our DFT code's charge on the lanthanide was 0.03 to 0.08 e higher than VASP's, and no other element's differed by more."}, "notes": ["A Bader charge is not an oxidation state: in a salt it's usually smaller, and in an alloy it also counts how the atoms share the space.", "Our own script averages the atoms' charges, and gives any maximum of the density on a bond between two like atoms of a non-metal or metalloid to those atoms.", "Electrons between the atoms, as in an electride, count as an atom's unless the density has a maximum there.", "The remaining notes are on the crystal's structure and ground state.", "Tm is calculated as trivalent, with its 4f electrons held in the core, so their moment and levels are left out. Its PAW file is pslibrary's, regenerated with an added f projector that was set by agreement with VASP."], "values": {"mean_charges_e": {"Tm": 1.44, "Al": 0.83, "Si": -1.85}, "mean_basin_volumes_Å3": {"Tm": 16.2, "Al": 14.1, "Si": 25.3}}, "structure": {"cell": {"a": 4.026, "b": 5.65, "c": 8.534}, "sites": [["Tm", "4i", 0, 0, 0.2893], ["Al", "2b", 0, 0.5, 0.5], ["Si", "4g", 0, 0.2893, 0]], "relaxed_in": "r²SCAN", "starting_structure": "a measured one from the Crystallography Open Database"}, "ground_state": {"method": "r²SCAN", "program": "our DFT code", "energy_above_hull_meV_per_atom": 0, "magnetic_order_without_4f_moments": "none"}, "run_times": {"this_property": ["Our DFT code, r²SCAN single point with Bader charges (5 atoms, 864 k-points): 12 s on 4 vCPUs (AMD EPYC)."]}}